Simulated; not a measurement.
{"formula": "CsHgBr3", "space_group": "Pm-3m", "property": "electric field gradients and quadrupole couplings", "method": {"name": "r²SCAN+rVV10", "program": "dft", "known_error": "In our tests on 74 crystals, 83 quadrupole couplings of various elements lay typically 10% from the measured ones, and within 25% four times in five, though small ones can be far off."}, "notes": ["The gradients are for atoms at rest. Vzz is the tensor's principal value of largest size. A coupling is the size of eQVzz/h, for the isotope's tabulated quadrupole moment Q (Stone, IAEA, INDC(NDS)-0833, 2021).", "Spin–orbit coupling is left out, which can move the gradients at and beside Hg. In our tests it moved some heavy elements' by next to nothing, and Bi's in Bi₂Se₃ by over half.", "The remaining notes are on the crystal's structure and ground state.", "A real form can lie above another if it is made at high pressure or temperature. DFT can also misrank two forms, as r²SCAN puts rutile above anatase, and hcp Co above bcc."], "values": {"sites": {"Cs": {"Vzz_1e21_V_per_m2": 0.0}, "Hg": {"Vzz_1e21_V_per_m2": 0.0}, "Br": {"Vzz_1e21_V_per_m2": 37.4, "asymmetry": 0.0, "Vzz_axis": "along ⟨100⟩ (towards a neighbouring Hg)", "isotope": "79Br", "quadrupole_coupling_size_MHz": 279, "highest_NQR_line_MHz": 140}}}, "structure": {"cell": {"a": 5.55}, "sites": [["Cs", "1a", 0, 0, 0], ["Hg", "1b", 0.5, 0.5, 0.5], ["Br", "3c", 0, 0.5, 0.5]], "relaxed_in": "r²SCAN+rVV10", "starting_structure": "a calculated one from the Materials Project"}, "ground_state": {"method": "r²SCAN+rVV10", "program": "dft", "energy_above_hull_meV_per_atom": 15, "magnetic_order": "none"}, "notes_on_the_results": {"notes": ["Among the atoms of Br, Vzz lies along 3 different directions.", "By Löwdin's projections, Br's p orbital along the axis of Vzz holds 1.69 electrons, and the two across it 1.90 each on average. These counts move charge from anions to cations, so they compare only between sites with like neighbours, and to about 0.03 electron. In our tests such counts followed large changes of a gradient, but not always those of about 10%.", "The remaining notes are on the crystal's structure and ground state.", "The crystal lies 15 meV per atom above another structure of this formula, one from the Materials Project in space group C2/c."]}, "run_times": {"this_property": ["r²SCAN+rVV10 single point with electric field gradients, 2 runs (5 atoms): 10 s (1,024 k-points) and 16 s (2,916 k-points) on 4 vCPUs (AMD EPYC).", "r²SCAN+rVV10 single point (5 atoms, 500 k-points): 9 s on 4 vCPUs (AMD EPYC).", "Together these used 2.3 vCPU-minutes."]}}